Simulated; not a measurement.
{"formula": "Rb3FeF6", "space_group": "Fm-3m", "property": "effective masses", "method": {"name": "r²SCAN+U without spin–orbit coupling or phonons, as the bare bands' conductivity masses, averaged over each edge's carriers at 300 K", "program": "The DFT code and BoltzTraP2 26.3.1"}, "notes": ["The distance to the next band is the least at one k-point, among the states within 0.1 eV of the edge.", "The masses are averaged over magnetic domains.", "The moments are held in their order, which a real crystal may have lost at 300 K. Another order, even of nearly the same energy, can halve or double a heavy mass.", "Values are capped at 50 mₑ. A heavier mass is only rough, and the interpolation's noise can make it far too light.", "These masses can depend strongly on the U, and with the same U two codes differed by a quarter in one of our tests. Real carriers in such a crystal may hop as small polarons, which are left out.", "The remaining notes are on the crystal's structure and ground state.", "In our tests on five chlorides and bromides, the gap in r²SCAN with a U was up to 1.5 eV too narrow. We have tested no fluoride, whose gap may be several eV too narrow.", "r²SCAN+U can choose the wrong magnetic order, or give one to a crystal that really has none."], "caution": "Some of these results are doubtful; see the notes after them.", "values": {"electron_mass_mₑ": "over 50", "electron_density_of_states_mass_mₑ": 46, "effective_density_of_conduction_states_at_300_K_per_cm3": 7.7e+21, "distance_to_the_next_conduction_band_of_its_spin_eV": 0.0, "hole_mass_mₑ": "over 50", "hole_density_of_states_mass_mₑ": 42, "effective_density_of_valence_states_at_300_K_per_cm3": 6.8e+21, "distance_to_the_next_valence_band_of_its_spin_eV": 0.0}, "structure": {"cell": {"a": 9.096}, "sites": [["Rb", "4a", 0, 0, 0], ["Rb", "8c", 0.25, 0.25, 0.25], ["Fe", "4b", 0.5, 0.5, 0.5], ["F", "24e", 0.2869, 0, 0]], "relaxed_in": "r²SCAN+U (U = 2.5 eV on Fe)", "starting_structure": "a calculated one from the Materials Cloud three-dimensional crystals database, as copied in the data set Massive Atomic Diversity"}, "ground_state": {"method": "r²SCAN+U", "program": "dft", "energy_above_hull_meV_per_atom": 18, "magnetic_order": "antiferromagnetic", "kind_of_order_is_decided_in_this_method": false}, "notes_on_the_results": {"notes": ["Electrons: 110 mₑ in all directions. Their density-of-states mass, with all bands and valleys, is 45.5 mₑ. At the edge's own wavevector, the next band of its spin lies 0.04 eV higher. Among the states within 0.1 eV of the edge, that vertical distance falls to zero.", "Holes: 250 mₑ in all directions. Their density-of-states mass, with all bands and valleys, is 42.0 mₑ. At the edge's own wavevector, the next band of its spin lies 0.02 eV lower. Among the states within 0.1 eV of the edge, that vertical distance falls to zero.", "The magnetic cell is twice as large as the crystal's primitive cell. That folds the bands, so the next band can be the same one, brought from another wavevector.", "The interpolation failed our checks on a uniform k-mesh of 196 points, so these masses are from one of 500, with any finer points near the band edges.", "The remaining notes are on the crystal's structure and ground state.", "The crystal lies 18 meV per atom above another structure of this formula, one built by analogy with a form of Na₃FeF₆, in space group P2_1/c.", "The magnetic order is undecided, since the lowest states are too close to rank with confidence.", "The gap depends on the order: in r²SCAN+U and on the same k-points, another state, with a net moment of 5.0 μB per formula unit, has a gap that is 0.16 eV narrower."], "on_the_method": {"known_error": "We have no test on magnets or on bands as narrow as its electrons' and holes', whose masses depend strongly on the functional and the U, and whose real carriers often hop as small polarons."}}, "run_times": {"this_property": ["r²SCAN+U single point with band energies, 10 runs (20 atoms, 108 k-points, spin-polarised): from 8 s (bands at 2 k-points) to 76 s (bands at 320 k-points) on 16 vCPUs (AMD EPYC), summing to 6.2 min.", "BoltzTraP2, band interpolation and Boltzmann transport, 2 runs (20 atoms, 10 bands): 4 s (28 irreducible k-points) and 5 s (120 irreducible k-points) on 4 vCPUs (AMD EPYC).", "Together these used 99 vCPU-minutes."]}}